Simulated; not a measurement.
{"formula": "Pb4FeSb6S14", "space_group": "P2_1/c", "property": "the elastic constants, and the bulk, shear and Young's moduli", "method": {"name": "small strains, starting from the crystal as relaxed in r²SCAN+rVV10", "program": "our DFT code", "run_in": "r²SCAN+rVV10", "as_run": ["Our DFT code strained the relaxed crystal, in r²SCAN+rVV10."], "in_general": "The cell is strained slightly along each independent direction, its atoms are relaxed, and the elastic constants are read from the stresses, in the ground state's own method and magnetic order. The moduli are Hill's means for a dense polycrystal at 0 K. They say how a perfect crystal gives at first, and nothing of when it yields or breaks. Our DFT code, VASP or ABINIT gives the forces and stresses, and our own scripts fit the constants to them. Outside our DFT code they also relax the atoms, and they correct VASP's stress for its cutoff."}, "notes": ["Our DFT code strained the relaxed crystal, in r²SCAN+rVV10."], "values": {"bulk_modulus_in_GPa": 37, "shear_modulus_in_GPa": 18, "Young's_modulus_in_GPa": 46}, "structure": {"cell": {"a": 4.045, "b": 19.165, "c": 15.622, "beta": 91.82}, "sites": [["Pb", "4e", 0.0343, 0.1389, 0.1778], ["Pb", "4e", 0.0608, 0.2415, 0.4211], ["Fe", "2a", 0, 0, 0], ["Sb", "4e", 0.3751, 0.6598, 0.8722], ["Sb", "4e", 0.3721, 0.5513, 0.1038], ["Sb", "4e", 0.4003, 0.061, 0.8177], ["S", "4e", 0.0135, 0.6039, 0.5808], ["S", "4e", 0.0267, 0.006, 0.2843], ["S", "4e", 0.0487, 0.1033, 0.5015], ["S", "4e", 0.0886, 0.2026, 0.7212], ["S", "4e", 0.4261, 0.7302, 0.451], ["S", "4e", 0.4477, 0.6601, 0.1855], ["S", "4e", 0.4777, 0.5441, 0.4064]], "relaxed_in": "r²SCAN+rVV10", "starting_structure": "a measured one from the Crystallography Open Database"}, "notes_on_the_results": {"notes": ["Elastic constants in GPa (atoms relaxed under strains of about 1%, x along a and y in the plane of a and b): C₁₁ = 55.1, C₁₂ = 22.4, C₁₃ = 32.2, C₂₂ = 60.7, C₂₃ = 23.9, C₃₃ = 59.9, C₄₄ = 23.7, C₅₅ = 24.2, C₆₆ = 12.3, C₁₅ = 6.1, C₂₅ = 2.3, C₃₅ = 0.3, C₄₆ = −0.5.", "A polycrystal, by Hill's mean: bulk modulus 36.7 GPa, shear modulus 17.6 GPa, Young's modulus 45.6 GPa, Poisson's ratio 0.29."]}, "run_times": {"this_calculation": ["Our DFT code, r²SCAN+rVV10 relaxation in a fixed cell for the elastic constants, 9 runs (50 atoms, 56 k-points, spin-polarised): from 12 min to 36 min (both of those: 7 steps) on 16 vCPUs, summing to 3.5 h.", "Our DFT code, r²SCAN+rVV10 single point for the elastic constants (50 atoms, 56 k-points, spin-polarised): 3.1 min on 16 vCPUs (Intel Xeon).", "Together these used 56 vCPU-hours."]}}